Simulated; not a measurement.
{"formula": "Sr3Mn2RuO9", "space_group": "P-3m1", "property": "magnetic ground state among collinear orders", "method": {"name": "r²SCAN+U (U = 1.7 eV on Mn)", "program": "dft", "known_error": "On oxides and halides with a U in our tests, it told rightly whether a magnet has a net moment or is an antiferromagnet in 158 of 184, missed measured ordered moments by 0.3 μB on average, and gave an order to 10 of 11 that really have none. Its competing phases and elements may have used any of our builds. Put on one zero, their energies agreed within 0.13 meV per atom in nine of ten, but about one magnetic run in fifty ended in another state."}, "notes": ["The moments are spins alone, and a site's is that within a sphere whose radius is about 0.4 of its atom's shortest bond. That holds only a third to three quarters of a 4d or 5d ion's spin.", "A label such as O1 counts that element's sites, in the structure's order.", "The polarisation is averaged over about 0.1 eV."], "caution": "Some of these results are doubtful; see the notes after them.", "structure": {"cell": {"a": 5.481, "c": 6.716}, "sites": [["Sr", "1a", 0, 0, 0], ["Sr", "2d", "1/3", "2/3", 0.3273], ["Mn", "2d", "1/3", "2/3", 0.8386], ["Ru", "1b", 0, 0, 0.5], ["O", "3e", 0.5, 0, 0], ["O", "6i", 0.1668, 0.8332, 0.6668]], "relaxed_in": "r²SCAN+U (U = 1.7 eV on Mn)", "starting_structure": "a calculated one from the Alexandria database"}, "values": {"magnetic_order": "ferrimagnetic", "kind_of_order_is_decided_in_this_method": true, "net_moment_μB_per_formula_unit": 4.0, "magnetisation_T": 0.27, "site_moments_μB": {"Mn": 3.03, "Ru": -1.42, "O1": -0.03, "O2": -0.14}, "spin_polarisation_at_fermi_level_percent": 100, "whole_band_gap_of_the_insulating_spin_eV": 2.37, "list_of_orders": [{"order": "the ground state's order (spins opposed in none of the Mn–Mn pairs at 3.82 Å and all of the Mn–Ru pairs at 3.92 Å)", "energy_meV_per_magnetic_atom": -68}, {"order": "spins opposed in 1/3 of the Mn–Mn pairs at 3.82 Å and 2/3 of the Mn–Ru pairs at 3.92 Å", "energy_meV_per_magnetic_atom": -13.9}, {"order": "spins opposed in 1/3 of the Mn–Mn pairs at 3.82 Å and 1/3 of the Mn–Ru pairs at 3.92 Å", "energy_meV_per_magnetic_atom": -9.5}, {"order": "parallel spins", "energy_meV_per_magnetic_atom": 0}, {"order": "spins opposed in all of the Mn–Mn pairs at 3.82 Å and all of the Mn–Ru pairs at 3.92 Å", "energy_meV_per_magnetic_atom": 92}]}, "ground_state": {"method": "r²SCAN+U", "program": "dft", "energy_above_hull_meV_per_atom": 11}, "notes_on_the_results": {"notes": ["By their coarse meshes of k-points, the list's energies can be several meV off.", "Spins are parallel out to 3.84 Å, and opposed in all of the Mn–Ru pairs at 3.90 Å and in all at 5.45 Å. The pairs that O bridges at over 140° are Mn–O–Mn at 3.84 Å (180°), all parallel; and Mn–O–Ru at 3.90 Å (179°), all opposed.", "This is the lowest state found from ten collinear starts. The list's distances and energies, per Mn or Ru atom, are from rougher runs with fewer k-points, on the structure relaxed from parallel spins. With the two compared states relaxed and with the full k-points, this state lies 73 meV per Mn or Ru atom below parallel spins. The list leaves out further states, from −5.4 up.", "The Mn ions lie on a symmetry axis and, by a rough count from the net moment, may have their d level partly filled, and no run started from a Jahn–Teller distortion that alternates from ion to ion. So r²SCAN+U could have missed a gap that needs such a distortion, or an order of the orbitals or charges.", "The electrons with a U may settle in several states, and this is the lowest that a search found in this cell.", "It is a half-metal, with its gap in the minority spin.", "The crystal comes out as a metal with its U, which suits insulators: a U favours moments, and an order of charges or orbitals that would open a gap can be missed.", "The ground state leaves out spin–orbit coupling, which is strong on Ru, and can change or remove the moments, and with them the order and any gap."]}}